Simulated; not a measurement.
{"formula": "Zr3Co2In2", "space_group": "Cmmm", "property": "magnetocrystalline anisotropy and orbital moments", "method": {"name": "r²SCAN with spin–orbit coupling, in the projected form, by second variation, summed by tetrahedra", "program": "dft", "known_error": "On 20 ferromagnetic metals in our tests, given their measured structures and orders, it had the measured easy direction for 16 and the anisotropy constant within a factor of two for 10, but another order can reverse its sign. r²SCAN has no unique form for spins that can tilt. On 60 random magnets with small cells, in the DFT code but with smearing, older PAW data and coarser k-meshes, the spin–orbit part in its multicollinear form, which we trust less, differed from the projected form's by a median of 21%, and had the other sign for 6. In the projected form, second variation came within 10% of self-consistent runs for 56 of the 58 of those that had both."}, "notes": ["The anisotropy is for 0 K, and includes the dipolar energy. We haven't tested the orbital moments against measurements.", "The remaining notes are on the crystal's structure and ground state.", "r²SCAN puts the magnetic metals Cr, Fe and Co too low in energy beside many of their compounds, so one that has been made can seem unstable, most of all where that element is among its competing phases.", "r²SCAN can give a metal moments that are too large, or that the real one lacks, and can choose the wrong order."], "values": {"anisotropy_constant_MJ_per_m3": 0.3, "anisotropy_energy_meV_per_magnetic_atom": 0.12, "easy_axis": "b", "hard_axis": "a", "direction_is_clear_of_the_k_point_error": true, "orbital_moments_μB": {"spins along b": {"Co": 0.051}, "spins along c": {"Co": 0.051}}}, "structure": {"cell": {"a": 3.449, "b": 21.664, "c": 3.561}, "sites": [["Zr", "2a", 0, 0, 0], ["Zr", "4i", 0, 0.176, 0], ["Co", "4j", 0, 0.285, 0.5], ["In", "4j", 0, 0.4133, 0.5]], "relaxed_in": "r²SCAN", "starting_structure": "a calculated one from the Alexandria database"}, "ground_state": {"method": "r²SCAN", "program": "dft", "energy_above_hull_meV_per_atom": 59, "magnetic_order": "antiferromagnetic"}, "notes_on_the_results": {"notes": ["In the calculated order, spins are parallel out to 3.45 Å, and opposed in all of the Co–Co pairs at 3.56 Å and in all at 4.24 Å. The real crystal's pattern can be another.", "Spin–orbit coupling is added to the collinear state by second variation. In r²SCAN the spin moments within atomic spheres are Co ±1.21 μB.", "The easiest direction is b. Spins along c cost 0.123 meV per magnetic atom more, and along a, the hardest, 0.164. The barrier between the first two is K = 0.295 MJ/m³, to within about 0.010 from the k-points and how they are summed.", "In meV per magnetic atom, the energy along c less that along b is made of +0.098 from spin–orbit coupling in second variation with smearing, +0.009 from removing the smearing and +0.016 from the dipolar fields between the atoms (without a sample's shape). Half the change in each element's spin–orbit energy is Zr +0.040, Co +0.058, In +0.001. That splits what two elements cause together equally between them, and would add up to the first part if second order were exact.", "Orbital moments are means over a site's atoms, projected on orthogonalised (Löwdin) atomic orbitals, in second variation, and positive where parallel to the atom's spin.", "The dipolar part is summed over the spin density of the run without spin–orbit coupling. It leaves out each atom's field on itself, taking an atom to be all the points that lie nearest to it. With touching spheres as the atoms, it would be +0.017 meV per magnetic atom, in place of +0.016.", "In its projected form, r²SCAN sees the spin density only along the direction that is being tested, so a tilt of the spins away from that direction has no exchange field.", "The finest k-mesh has 2,160 points. The directions' energies are summed on it by tetrahedra, which have no smearing but converge more slowly with the k-mesh. The density, the spin and orbital moments and the elements' shares have a Gaussian smearing of 0.1 eV. The PAW data and the cutoff, of 561 eV, are the defaults of the DFT code."]}, "run_times": {"this_property": ["r²SCAN single point (14 atoms, 270 k-points, spin-polarised): 72 s on 8 vCPUs (Intel Xeon).", "NumPy and SciPy, dipolar sum over the spin density: 9 s on 8 vCPUs (Intel Xeon).", "r²SCAN single point with force-theorem magnetic anisotropy, continued from the converged state (14 atoms, 270 k-points, 2,160-point k-mesh for the non-self-consistent bands, spin-polarised): 9.7 min on 8 vCPUs (Intel Xeon).", "Together these used 89 vCPU-minutes."]}}